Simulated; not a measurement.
{"material": "amorphous SiO₂/largely crystalline HfO₂ with an oxide layer of 50% Ti and 50% U", "family": "dipole layers between amorphous silica and largely crystalline hafnia", "design": {"dopant": "U", "codopant": "Ti", "share": 50}, "added_cations_1e14_per_cm2": {"Ti": 3.63, "U": 3.63}, "method": "Learned potentials made this structure. NEP89 quenched the two films, and PET-MAD relaxed them, and then, with every mass set to 25 u, melted the middle of the stack at 5000 K, held it at 3200 K for 4.5 ps, cooled it to 1400 K in 9 ps and then to 100 K, and relaxed it. r²SCAN at 500 eV (PAW, Γ point, dipole correction) then relaxed it for up to 12 steps, towards 0.12 eV/Å. Atoms tagged 0 stayed where the potentials put them, and those tagged 2 moved as one body. The undoped stacks' and crystalline oxides' values were calculated beforehand in the DFT code, with the same PAW files. A threshold shift is the vacuum step of a blank, which is the same stack with a layer of HfO₂, less this stack's.", "check_against_measurements": "This method missed its check: for six elements, differences between mean shifts were 0.32 V off, where 0.25 was allowed and predicting no change gives 0.44. That supports a large change's direction, and not its size. The other quantities are unchecked. Measured with Ti alone, in other stacks: about +0.25 V for 1 nm of its oxide (Maeng et al., Applied Physics Letters 96, 082905, 2010). No measured shift was compared for U.", "limits": "There is no silicon channel, gate metal or fixed charge, and the layer was put at the interface by hand. The potentials have no explicit long-range electrostatics. PET-MAD's energies favour large dipoles more than r²SCAN's do, so it probably exaggerates differences between layers. The slab's free faces can set its gap. The melt's height is fixed by an assumed volume for each oxide, which the added thickness mostly repeats.", "note": "This is one small glass. Its step scatters from glass to glass by 0.6 to 1.2 V, depending on the layer, so only the mean of many is a prediction. A state's shares are as the DFT code divides it among the atoms, and another division would give other shares.", "zero_of_the_shifts": "The blank only adds HfO₂ to HfO₂, which should shift nothing, yet its vacuum step lies 0.26 ± 0.05 V from that of the stack with no layer, for an unknown cause. So the zero of these shifts is unsure by about that much, and those from the blank were mostly more negative than the measured ones. This layer's mean shift is negative from the blank and positive from the stack with no layer, so the calculation doesn't show which way it moves a threshold.", "threshold_shift_of_all_cells_V": {"mean": -0.193, "standard_error": 0.068, "cells": 116, "mean_from_the_stack_with_no_layer": 0.072}, "r2SCAN": {"vacuum_step_hafnia_less_silica_eV": -0.718, "slab_gap_eV": 1.36, "highest_filled_state_shares": {"O": 0.96, "Si": 0.0, "Hf": 0.04, "Ti": 0.0, "U": 0.0}, "lowest_empty_state_shares": {"O": 0.11, "Si": 0.0, "Hf": 0.0, "Ti": 0.0, "U": 0.89}, "threshold_shift_V": -0.248, "largest_force_left_eV_per_angstrom": 0.05, "dopants": {"Ti": {"effective_coordination_number": 3.95, "oxygen_bond_angstrom": 1.822, "share_of_its_oxygens_on_Si": 0.4, "share_of_its_oxygens_on_Hf": 0.4}, "U": {"effective_coordination_number": 4.01, "oxygen_bond_angstrom": 1.973, "share_of_its_oxygens_on_Si": 0.33, "share_of_its_oxygens_on_Hf": 0.44}}, "Si_O_Si_bridges": 40, "oxygens_on_one_Si": 16, "O_O_bonds": 0}, "HSE06_on_that_structure": {"vacuum_step_hafnia_less_silica_eV": -0.748, "slab_gap_eV": 2.759}, "structure_from_the_learned_potentials": {"cell_angstrom": [10.5, 10.5, 30.0], "elements": "O Si Si Si O O O Si O O O O O O O Si O O Si Si O O Si O O Si O O Si O Si O Si O Si O O O Si O O O O O Si Si O O O Si O O O O Si O O Si O O O O O Si O Si O Si Si Si O O O O Hf O O O Hf Hf O Hf O Hf Hf O O Hf O O O O Hf O O O O Hf Hf O O O Hf O O Hf O O O O Hf O Hf Hf O O Hf Hf Hf O O O O O O O O O Hf O O Hf Hf Hf Hf O O O O Hf O O O O O O O O O O O O O O Ti O O U U U O U O Ti O O O O Ti Ti O O", "tags": "0001010110010101001110110111000101111000000100001001010101111010110001011212121111122222121211121222222211212221121212112122121111212212112221111111111111111111111111111111", "positions_angstrom": [[7.743, 0.365, 5.576], [9.655, 6.299, 8.195], [7.18, 1.645, 6.451], [7.985, 7.108, 10.733], [1.966, 5.513, 5.778], [2.438, 3.403, 9.656], [10.245, 7.582, 7.41], [2.691, 9.699, 10.25], [2.808, 0.815, 10.462], [6.762, 8.245, 5.382], [7.498, 1.3, 8.029], [9.007, 0.558, 11.751], [8.402, 5.485, 7.544], [0.112, 4.15, 14.867], [0.429, 5.288, 8.116], [7.576, 2.043, 16.049], [3.124, 0.401, 6.802], [3.268, 7.054, 7.54], [1.473, 9.106, 12.896], [9.794, 8.629, 14.886], [4.111, 8.951, 10.501], [9.973, 4.476, 5.825], [4.996, 7.599, 10.679], [4.361, 4.365, 15.638], [5.882, 6.712, 7.369], [7.495, 4.674, 12.731], [8.574, 8.347, 11.6], [2.487, 7.883, 13.202], [1.796, 0.036, 7.672], [5.55, 1.588, 6.252], [4.544, 6.226, 8.127], [1.508, 9.244, 11.275], [3.195, 3.532, 8.219], [9.108, 6.747, 9.638], [8.02, 6.182, 15.424], [1.165, 0.993, 16.59], [8.546, 7.619, 14.84], [1.057, 1.199, 8.567], [6.973, 10.341, 8.578], [4.412, 6.795, 5.242], [4.245, 4.676, 7.745], [9.366, 8.758, 5.39], [4.045, 2.17, 8.328], [4.422, 9.477, 13.823], [7.913, 9.271, 5.971], [8.308, 4.665, 6.147], [7.144, 5.593, 5.343], [2.264, 9.379, 8.718], [9.591, 9.992, 15.692], [2.872, 6.86, 5.963], [5.365, 10.351, 8.22], [4.463, 6.402, 9.726], [7.734, 9.245, 7.619], [7.367, 5.294, 18.642], [6.051, 6.814, 5.757], [0.608, 2.279, 10.995], [7.751, 3.126, 6.121], [7.967, 9.834, 11.531], [6.806, 10.15, 12.593], [6.002, 4.057, 12.907], [10.364, 1.74, 13.807], [1.903, 3.441, 7.207], [7.688, 5.793, 11.602], [0.908, 4.65, 6.684], [10.488, 8.748, 13.432], [4.083, 7.92, 13.514], [0.64, 10.018, 6.701], [0.274, 8.526, 6.21], [4.538, 0.976, 7.37], [1.742, 1.94, 9.905], [1.712, 7.989, 5.572], [0.41, 7.981, 15.966], [4.55, 5.002, 18.116], [2.211, 5.813, 22.936], [10.176, 2.354, 20.562], [10.184, 2.318, 22.73], [9.024, 7.139, 20.57], [2.212, 9.314, 22.939], [5.256, 2.546, 20.659], [7.44, 5.812, 20.52], [3.468, 2.583, 17.742], [0.199, 5.826, 20.539], [9.507, 10.444, 18.616], [3.677, 9.312, 24.337], [6.342, 0.57, 23.235], [7.457, 2.321, 22.938], [4.929, 5.819, 22.753], [6.342, 7.568, 23.235], [6.609, 6.31, 16.143], [4.972, 0.566, 24.71], [9.12, 5.568, 16.456], [7.787, 4.07, 24.754], [9.763, 9.141, 20.4], [9.086, 4.49, 20.406], [3.413, 2.905, 20.35], [7.454, 9.319, 22.94], [2.366, 9.526, 17.945], [3.677, 2.312, 24.337], [8.934, 2.318, 24.318], [10.226, 7.568, 24.684], [7.786, 0.571, 24.752], [10.182, 5.817, 22.73], [3.676, 5.813, 24.335], [4.929, 9.318, 22.754], [3.863, 8.583, 20.014], [0.329, 9.76, 17.321], [2.529, 7.562, 24.753], [7.743, 9.53, 20.081], [2.529, 4.063, 24.753], [4.972, 7.564, 24.71], [1.097, 0.563, 23.218], [6.301, 4.166, 21.136], [2.285, 7.75, 19.252], [1.097, 4.063, 23.215], [6.058, 0.709, 21.133], [2.529, 0.562, 24.758], [8.921, 4.201, 18.234], [8.934, 5.817, 24.317], [2.305, 3.802, 19.006], [8.987, 2.729, 16.602], [10.227, 4.064, 24.686], [1.043, 7.704, 21.061], [10.224, 0.568, 24.685], [4.972, 4.066, 24.711], [6.307, 7.431, 21.09], [4.93, 2.32, 22.754], [4.052, 0.395, 16.074], [5.997, 2.393, 18.808], [5.616, 9.246, 20.603], [1.976, 10.44, 13.669], [2.212, 2.312, 22.939], [4.71, 6.438, 16.604], [1.096, 7.564, 23.215], [8.933, 9.317, 24.318], [7.481, 0.663, 18.826], [7.456, 5.818, 22.938], [3.027, 4.316, 12.276], [8.485, 2.294, 19.464], [7.787, 7.567, 24.752], [6.342, 4.068, 23.236], [10.182, 9.318, 22.73], [2.183, 5.77, 19.703], [0.296, 0.479, 20.963], [0.551, 2.805, 18.838], [1.632, 4.122, 16.93], [7.493, 1.721, 14.417], [7.337, 0.69, 16.872], [4.604, 1.89, 13.578], [6.446, 3.146, 16.281], [2.561, 6.799, 17.324], [5.876, 1.877, 11.015], [4.8, 8.314, 17.138], [5.504, 10.292, 18.806], [4.364, 6.799, 14.635], [5.023, 3.355, 17.499], [2.49, 2.541, 14.621], [0.32, 8.324, 18.811], [6.509, 1.77, 12.679], [0.934, 5.91, 16.356], [0.634, 2.536, 15.621], [8.368, 3.343, 12.247], [3.702, 4.265, 13.901], [0.969, 3.958, 21.101], [3.574, 0.561, 14.355], [10.485, 5.486, 18.461], [4.907, 7.266, 12.249], [8.008, 5.204, 14.137], [2.057, 5.661, 14.79], [9.814, 2.095, 12.206], [4.15, 9.893, 17.579], [7.377, 10.124, 10.068], [6.55, 7.661, 10.202]]}, "structure_after_r2SCAN": {"cell_angstrom": [10.5, 10.5, 30.0], "elements": "O Si Si Si O O O Si O O O O O O O Si O O Si Si O O Si O O Si O O Si O Si O Si O Si O O O Si O O O O O Si Si O O O Si O O O O Si O O Si O O O O O Si O Si O Si Si Si O O O O Hf O O O Hf Hf O Hf O Hf Hf O O Hf O O O O Hf O O O O Hf Hf O O O Hf O O Hf O O O O Hf O Hf Hf O O Hf Hf Hf O O O O O O O O O Hf O O Hf Hf Hf Hf O O O O Hf O O O O O O O O O O O O O O Ti O O U U U O U O Ti O O O O Ti Ti O O", "tags": "0001010110010101001110110111000101111000000100001001010101111010110001011212121111122222121211121222222211212221121212112122121111212212112221111111111111111111111111111111", "positions_angstrom": [[7.743, 0.365, 5.576], [9.655, 6.299, 8.195], [7.18, 1.645, 6.451], [8.077, 7.088, 10.82], [1.966, 5.513, 5.778], [2.454, 3.383, 9.668], [10.245, 7.582, 7.41], [2.743, 9.64, 10.269], [2.832, 0.765, 10.447], [6.762, 8.245, 5.382], [7.498, 1.3, 8.029], [8.918, 0.632, 11.898], [8.402, 5.485, 7.544], [0.364, 3.898, 15.075], [0.429, 5.288, 8.116], [7.899, 1.85, 16.302], [3.124, 0.401, 6.802], [3.268, 7.054, 7.54], [1.715, 8.942, 13.046], [10.132, 8.527, 15.164], [4.18, 8.901, 10.509], [9.973, 4.476, 5.825], [5.068, 7.55, 10.707], [4.654, 4.116, 15.883], [5.882, 6.712, 7.369], [7.742, 4.695, 12.933], [8.647, 8.389, 11.628], [2.691, 7.674, 13.317], [1.796, 0.036, 7.672], [5.55, 1.588, 6.252], [4.544, 6.226, 8.127], [1.682, 9.154, 11.423], [3.195, 3.532, 8.219], [9.147, 6.718, 9.668], [8.29, 6.113, 15.678], [1.556, 0.838, 16.816], [8.821, 7.595, 15.226], [1.057, 1.199, 8.567], [6.973, 10.341, 8.578], [4.412, 6.795, 5.242], [4.245, 4.676, 7.745], [9.366, 8.758, 5.39], [4.045, 2.17, 8.328], [4.706, 9.114, 14.142], [7.913, 9.271, 5.971], [8.308, 4.665, 6.147], [7.144, 5.593, 5.343], [2.264, 9.379, 8.718], [10.028, 9.932, 15.927], [2.872, 6.86, 5.963], [5.365, 10.351, 8.22], [4.502, 6.39, 9.726], [7.734, 9.245, 7.619], [7.682, 5.072, 18.961], [6.051, 6.814, 5.757], [0.655, 2.208, 11.008], [7.751, 3.126, 6.121], [7.962, 9.847, 11.548], [6.785, 10.13, 12.608], [6.275, 4.014, 13.194], [10.716, 1.566, 13.831], [1.903, 3.441, 7.207], [7.847, 5.801, 11.766], [0.908, 4.65, 6.684], [10.75, 8.593, 13.663], [4.283, 7.634, 13.632], [0.64, 10.018, 6.701], [0.274, 8.526, 6.21], [4.538, 0.976, 7.37], [1.78, 1.904, 9.899], [1.712, 7.989, 5.572], [0.72, 7.832, 16.242], [4.94, 4.892, 18.321], [2.561, 5.572, 23.251], [10.486, 2.124, 20.879], [10.534, 2.076, 23.044], [9.378, 6.893, 20.867], [2.562, 9.072, 23.254], [5.597, 2.309, 20.984], [7.777, 5.577, 20.854], [3.815, 2.454, 18.006], [0.536, 5.579, 20.858], [9.813, 10.208, 18.844], [4.028, 9.071, 24.651], [6.692, 0.328, 23.549], [7.807, 2.079, 23.252], [5.28, 5.577, 23.067], [6.692, 7.326, 23.55], [6.851, 6.174, 16.351], [5.323, 0.325, 25.024], [9.375, 5.403, 16.679], [8.138, 3.828, 25.068], [10.095, 8.904, 20.678], [9.415, 4.24, 20.692], [3.766, 2.694, 20.634], [7.805, 9.077, 23.254], [2.735, 9.328, 18.254], [4.028, 2.07, 24.651], [9.284, 2.076, 24.632], [10.577, 7.326, 24.999], [8.136, 0.329, 25.067], [10.533, 5.575, 23.044], [4.027, 5.571, 24.649], [5.279, 9.076, 23.068], [4.241, 8.267, 20.296], [0.706, 9.6, 17.605], [2.88, 7.32, 25.068], [8.092, 9.312, 20.381], [2.88, 3.821, 25.067], [5.323, 7.322, 25.024], [1.448, 0.321, 23.532], [6.666, 3.914, 21.444], [2.622, 7.514, 19.556], [1.448, 3.821, 23.529], [6.39, 0.466, 21.413], [2.879, 0.32, 25.072], [9.172, 3.933, 18.541], [9.284, 5.575, 24.632], [2.62, 3.538, 19.299], [9.344, 2.481, 16.843], [10.578, 3.823, 25.0], [1.398, 7.46, 21.343], [10.575, 0.326, 25.0], [5.323, 3.824, 25.026], [6.676, 7.201, 21.4], [5.28, 2.078, 23.068], [4.346, 0.223, 16.311], [6.296, 2.157, 19.11], [5.966, 8.998, 20.902], [2.316, 10.227, 13.847], [2.562, 2.07, 23.254], [4.935, 6.223, 16.757], [1.447, 7.322, 23.53], [9.283, 9.075, 24.632], [7.802, 0.421, 19.092], [7.806, 5.576, 23.252], [3.273, 4.22, 12.548], [8.816, 2.068, 19.698], [8.138, 7.326, 25.066], [6.692, 3.827, 23.55], [10.533, 9.076, 23.044], [2.471, 5.518, 19.952], [0.586, 0.233, 21.241], [0.923, 2.495, 19.192], [1.794, 3.841, 17.185], [7.795, 1.582, 14.668], [7.62, 0.505, 17.125], [4.898, 1.643, 13.801], [6.855, 3.021, 16.621], [2.837, 6.559, 17.592], [6.212, 1.986, 11.235], [5.029, 8.118, 17.208], [5.86, 9.98, 19.051], [4.6, 6.428, 14.677], [5.393, 3.208, 17.806], [2.766, 2.416, 14.808], [0.682, 8.127, 19.079], [6.787, 1.755, 12.908], [1.144, 5.699, 16.701], [0.901, 2.285, 15.779], [8.63, 3.363, 12.495], [3.957, 4.084, 14.163], [1.294, 3.718, 21.412], [3.94, 0.234, 14.567], [10.753, 5.244, 18.724], [5.04, 7.162, 12.268], [8.307, 5.268, 14.3], [2.259, 5.536, 15.151], [9.998, 2.046, 12.341], [4.493, 9.68, 17.804], [7.408, 10.118, 10.067], [6.632, 7.593, 10.264]]}, "run_times": ["melt and quench of 2 cells with the learned potential PET-MAD, 64 runs (172 atoms): 2,239 to 7,518 s each on 4 vCPUs (AMD EPYC, Intel Xeon).", "r²SCAN relaxation, 127 runs (172 atoms): 419 to 7,161 s each on 16 vCPUs (AMD EPYC, Intel Xeon).", "HSE06 single point, 3 runs (172 atoms): 728 to 854 s each on 16 vCPUs (AMD EPYC)."]}